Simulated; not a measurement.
{"material": "P-3m1 La₂O₃(0001) on Fm-3m Au(100)", "what": "A dielectric film's permittivity, and the inverse capacitance of its ideal interface, calculated in r²SCAN+rVV10", "check_against_measurements": "The interface capacitance from this method failed its check against measurements, so it is only an ideal, abrupt interface's and shouldn't be taken for a real device's. On six measured capacitors it did worse than guessing, being about 60 m²/F too low for two of amorphous Al₂O₃, for which sapphire stood in, and from 7 too low to 9 too high for the others. The permittivities were far better than guessing, but also missed the bars that were set beforehand: the static one through a few crystals with soft modes, and the electronic one narrowly.", "cell": {"method": "Both lattices are from r²SCAN+rVV10 in VASP, and the electrode is strained to fit the film. This is the pair's smallest fit, whose faces needn't be those that would grow. The learned potential PET-MAD, with D3's dispersion, relaxed 32 placings and chose the endings and how the two lie. r²SCAN+rVV10 in our DFT code then relaxed the stack to 0.01 eV/Å, within any symmetry that it nearly had, and with the electrode's last 3 Å held where that potential left it. The DFT runs have no spin. It wasn't searched for unstable modes, and nothing tests whether the two would react.", "film": {"bulk_lattice_lengths_A": [3.924, 3.924, 6.077], "atoms": 60, "thickness_between_outer_atoms_A": 22.6, "plane_at_the_interface_before_relaxing": "3 O"}, "electrode": {"bulk_lattice_lengths_A": [4.112, 4.112, 4.112], "atoms": 25, "thickness_between_outer_atoms_A": 8.6, "plane_at_the_interface_before_relaxing": "5 Au", "strain_in_the_plane": "−0.8% and −4.6%"}, "shortest_distance_across": "2.26 Å, from the electrode's Au to the film's O"}, "definitions": "The permittivity is along the film's normal. For a film of thickness t, 1/C per area is t/(ε ε₀) plus this one interface's inverse capacitance, and a capacitor's other interface adds its own. t counts from where the film would begin if all its atoms had the density of its middle, and each Å by which that plane is moved into the film adds 11.29/ε m²/F. A negative value only means that the film acts thinner than t. The added oxide thickness is the same quantity in Å of SiO₂. The electrode's imperfect screening is included. A small part of that, the Fermi level's rise within its bands, was worked out from its levels outside the program. Here t counts from 1.43 Å above the electrode's highest atom. Our DFT code's own output counts t from the input's dielectric_boundary, midway between the two sides, and lacks that small part, so it prints another value.", "with_relaxed_ions": {"method": "r²SCAN+rVV10, on 7×3 k-points with 0.15 eV of Gaussian smearing. A charged sheet over the film draws in 3×10¹² electrons per cm², and the values come from a straight line through the potential's change in the film. The ions relax in its field, at 0 K, with the film free along its normal and in shear but clamped in its plane. Constant forces cancel those that the first relaxation left.", "program": "Our DFT code (PAW, 500 eV)", "known_error": "The permittivity was a median of 4% from measurements at room temperature, on 39 crystals, but four of the five measured above 30 came out 18 to 110% too high. The inverse capacitance failed its check, and in trials on about 40 stacks a thicker film, a tighter relaxation or an electrode's finer k-mesh moved it by up to 0.8 m²/F, but for one that then fell into another structure.", "warnings": ["Some of these results are doubtful; see the notes after them."], "errors_from_the_lines_bend_and_any_leak_alone": {"permittivity": 0.3, "inverse_capacitance_m2_per_F": 0.07}, "static_permittivity": 25.3, "inverse_interface_capacitance_m2_per_F": 0.3, "added_oxide_thickness_A": 0.1, "notes_on_the_results": {"warnings": ["The gate stack's results may be inaccurate because the permittivity varies by 1.2% near the middle of the film. Use a thicker film of one material."]}}, "with_frozen_ions": {"method": "r²SCAN+rVV10, on 7×3 k-points with 0.15 eV of Gaussian smearing. A charged sheet over the film draws in 3×10¹² electrons per cm², and the values come from a straight line through the potential's change in the film. The ions are frozen.", "program": "Our DFT code (PAW, 500 eV)", "known_error": "The permittivity was 5% too high on average, against 36 measured crystals. This inverse capacitance wasn't compared with measurements. A k-mesh twice as fine moved it by up to 0.3 m²/F on ten electrodes. VASP repeated it within 0.5 on five of the six stacks that had a value in both codes.", "errors_from_the_lines_bend_and_any_leak_alone": {"permittivity": 0.03, "inverse_capacitance_m2_per_F": 0.2}, "electronic_permittivity": 4.42, "inverse_interface_capacitance_m2_per_F": 1.3, "added_oxide_thickness_A": 0.5}, "bulk_crystal": {"method": "The dielectric response of the film's bulk crystal in r²SCAN+rVV10, along the film's normal, at 0 K and in a fixed cell", "program": "our DFT code", "known_error": "Against measurements, the electronic value was 5% too high on average (41 crystals). The static one was a median of 5% off (43), but up to 60% too high where a mode is soft, and over three times too high in rutile.", "pressure_at_this_lattice_GPa": 0.3, "static_permittivity": 24.9, "electronic_permittivity": 4.42}, "structure": {"about": "As relaxed above. The first 60 atoms are the film's.", "cell_in_the_plane_A": [[3.924, 0.0], [-1.962, 10.195]], "symbols": "O La O La O O La O La O O La O La O O La O La O O La O La O O La O La O O La O La O O La O La O O La O La O O La O La O O La O La O O La O La O Au Au Au Au Au Au Au Au Au Au Au Au Au Au Au Au Au Au Au Au Au Au Au Au Au", "positions_A": "0.00 2.33 39.46; 1.96 1.19 38.86; 0.00 0.06 37.35; 0.00 2.33 35.87; 1.96 1.20 35.22; 0.00 2.33 33.44; 1.96 1.21 32.77; 0.00 0.09 31.27; 0.00 2.33 29.77; 1.96 1.20 29.10; 0.00 2.34 27.30; 1.96 1.18 26.67; 0.00 0.02 25.22; 0.00 2.38 23.74; 1.96 1.22 23.15; 0.00 2.34 21.35; 1.96 1.23 20.68; 0.00 0.15 19.04; 0.00 2.37 17.63; 1.96 1.27 16.85; 1.96 5.73 39.47; 0.00 4.60 38.86; 1.96 3.47 37.35; 1.96 5.73 35.87; 0.00 4.60 35.21; 1.96 5.73 33.42; 0.00 4.59 32.77; 1.96 3.45 31.28; 1.96 5.73 29.80; 0.00 4.59 29.14; 1.96 5.74 27.38; 0.00 4.63 26.69; 1.96 3.56 25.16; 1.96 5.72 23.64; 0.00 4.63 22.96; 1.96 5.73 21.03; 0.00 4.52 20.48; 1.96 3.15 19.20; 1.96 5.92 17.60; 0.00 4.71 17.72; 0.00 9.13 39.47; 1.96 8.00 38.86; 0.00 6.86 37.35; 0.00 9.13 35.87; 1.96 7.99 35.20; 0.00 9.13 33.42; 1.96 7.99 32.77; 0.00 6.86 31.28; 0.00 9.13 29.79; 1.96 8.00 29.14; 0.00 9.12 27.35; 1.96 7.99 26.69; 0.00 6.84 25.20; 0.00 9.12 23.73; 1.96 7.97 23.03; 0.00 9.15 21.32; 1.96 8.05 20.60; 0.00 7.24 19.01; 0.00 9.23 17.60; 1.96 8.15 16.86; 0.00 6.84 6.00; 1.96 6.84 8.15; 0.00 6.88 10.27; 1.96 6.86 12.39; 0.00 6.70 14.53; 1.96 0.73 6.00; 0.00 0.73 8.15; 1.96 0.68 10.30; 0.00 0.67 12.53; 1.96 0.79 14.63; 1.96 8.88 6.00; 0.00 8.88 8.15; 1.96 8.89 10.31; 0.00 8.89 12.55; 1.97 8.77 14.64; 1.96 4.81 6.00; 0.00 4.80 8.15; 1.96 4.80 10.25; 0.00 4.80 12.31; 1.96 4.76 14.54; 0.00 2.77 6.00; 1.96 2.76 8.15; 0.00 2.72 10.26; 1.96 2.71 12.34; 0.00 2.85 14.42"}, "run_times": ["structure search with the learned potential PET-MAD and D3 (85 atoms): 128 s on 16 vCPUs (AMD EPYC).", "r²SCAN+rVV10 relaxation of the stack in our DFT code (85 atoms): 810 s on 16 vCPUs (AMD EPYC).", "r²SCAN+rVV10 gating of the stack with frozen ions in our DFT code (85 atoms): 682 s on 16 vCPUs (AMD EPYC).", "r²SCAN+rVV10 gating of the stack with relaxed ions in our DFT code (85 atoms): 2,123 s on 32 vCPUs (Intel Xeon).", "r²SCAN+rVV10 dielectric response of the bulk crystal in our DFT code (5 atoms): 27 s on 16 vCPUs (AMD EPYC)."]}